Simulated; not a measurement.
{"formula": "Mn(C3H6O)2(SCN)2", "space_group": "P-1", "property": "effective masses", "method": {"name": "r²SCAN+rVV10 without spin–orbit coupling or phonons, as the bare bands' conductivity masses, averaged over each edge's carriers at 300 K", "program": "The DFT code and BoltzTraP2 26.3.1", "known_error": "We have no test on magnets or on bands as narrow as its electrons' and holes', whose masses depend strongly on the functional, and whose real carriers often hop as small polarons."}, "notes": ["A carrier's mass is the harmonic mean over directions.", "The distance to the next band is the least at one k-point, among the states within 0.1 eV of the edge.", "The moments are held in their order, which a real crystal may have lost at 300 K. Another order, even of nearly the same energy, can halve or double a heavy mass.", "Values are capped at 50 mₑ. A heavier mass is only rough, and the interpolation's noise can make it far too light.", "The remaining notes are on the crystal's structure and ground state.", "Without a U, the gap in r²SCAN+rVV10 of a compound with moments on an open d shell can be several times too narrow.", "r²SCAN+rVV10 can choose the wrong magnetic order, or give one to a crystal that really has none."], "structure": {"cell": {"a": 5.701, "b": 7.503, "c": 7.723, "alpha": 107.84, "beta": 99.12, "gamma": 97.59}, "sites": [["N", "2i", 0.2403, 0.9005, 0.8344], ["H", "2i", 0.0312, 0.5597, 0.7482], ["H", "2i", 0.1521, 0.6224, 0.4452], ["H", "2i", 0.1506, 0.3553, 0.6426], ["H", "2i", 0.3997, 0.5383, 0.1669], ["H", "2i", 0.4045, 0.7196, 0.0586], ["H", "2i", 0.4777, 0.7798, 0.3048], ["Mn", "1a", 0, 0, 0], ["C", "2i", -0.012, 0.4047, 0.6787], ["C", "2i", 0.1051, 0.6831, 0.1906], ["C", "2i", 0.3616, 0.6794, 0.1754], ["C", "2i", 0.4131, 0.8619, 0.778], ["O", "2i", 0.0291, 0.2474, 0.901], ["S", "2i", 0.3487, 0.1939, 0.3001]], "relaxed_in": "r²SCAN+rVV10", "starting_structure": "a measured one from the Crystallography Open Database"}, "values": {"electron_mass_mₑ": 5.4, "electron_masses_by_direction_mₑ": {"at 2° from b": 1.9, "at 12° from [10−1]": 49, "at 27° from the normal to the bc plane": "over 50"}, "electron_density_of_states_mass_mₑ": 8.0, "effective_density_of_conduction_states_at_300_K_per_cm3": 5.6e+20, "distance_to_the_next_conduction_band_of_its_spin_eV": 0.16, "hole_mass_mₑ": 4.4, "hole_masses_by_direction_mₑ": {"along a": 1.5, "at 17° from [011]": "over 50", "at 11° from [01−1]": "over 50"}, "hole_density_of_states_mass_mₑ": 8.1, "effective_density_of_valence_states_at_300_K_per_cm3": 5.8e+20, "distance_to_the_next_valence_band_of_its_spin_eV": 0.42}, "ground_state": {"method": "r²SCAN+rVV10", "program": "dft", "energy_above_hull_meV_per_atom": 195, "magnetic_order": "antiferromagnetic"}, "notes_on_the_results": {"notes": ["Electrons: 1.94 mₑ at 2° from b, 48.8 at 12° from [10−1] and 70 at 27° from the normal to the bc plane, with a harmonic mean of 5.44. Their density-of-states mass, with all bands and valleys, is 7.95 mₑ. At the edge's own wavevector, the next band of its spin lies 0.36 eV higher. Among the states within 0.1 eV of the edge, that vertical distance falls to about 0.16 eV.", "Holes: 1.53 mₑ along a, 56 at 17° from [011] and 130 at 11° from [01−1], with a harmonic mean of 4.42. Their density-of-states mass, with all bands and valleys, is 8.08 mₑ. At the edge's own wavevector, the next band of its spin lies 0.51 eV lower. Among the states within 0.1 eV of the edge, that vertical distance falls to about 0.42 eV.", "The magnetic cell is twice as large as the crystal's primitive cell. That folds the bands, so the next band can be the same one, brought from another wavevector.", "The remaining notes are on the crystal's structure and ground state.", "Its volume ends 8% smaller than in the measured structure from which it began. The calculation leaves out thermal and zero-point expansion."]}, "run_times": {"this_property": ["r²SCAN+rVV10 single point with band energies, 5 runs (54 atoms, 75 k-points, spin-polarised): from 38 s (bands at 51 k-points) to 2.4 min (bands at 320 k-points) on 16 vCPUs (AMD EPYC), summing to 8.3 min.", "BoltzTraP2, band interpolation and Boltzmann transport (54 atoms, 12 bands, 468 irreducible k-points): 4 s on 4 vCPUs (AMD EPYC).", "Together these used 2.2 vCPU-hours."]}}